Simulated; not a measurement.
{"formula": "Y8Pt", "space_group": "P-62m", "property": "orbital make-up of the electronic states", "method": {"name": "r²SCAN, with Löwdin's projections of the states", "program": "our DFT code", "known_error": "In our tests on 61 crystals, our DFT code and VASP agreed within 0.05 eV on a centre and 1 point on a share nine times in ten, but another choice of orbitals often changes a share by 10 to 60% of itself, and typically moves a centre by 0.1 eV, or by 0.3 for an early metal's d and 0.7 for a metal's p."}, "notes": ["Our DFT code projects the states on free atoms' orbitals, made orthogonal by Löwdin's method, and our own script averages over energy, so counts and shares are approximate.", "A shell's centre is the mean energy of the middle 80% of its filled states, over all its element's atoms, and its marks are the means around their 10% and 90% points. Its count includes its share of the bonds, so a formally empty shell has one too.", "Energies are from the Fermi level, and states are counted down to −12 eV, or −17 for Y 4d. A shell may have gaps between its marks, so its centre is a mean and needn't be a level. Weight in a distant band can pull a mark far out, and the centre too.", "Densities of states are of both spins, and are converged to about 5%, except beside narrow peaks and in dips. Those at the Fermi level are averaged over about 0.1 eV, so beside a steep edge they take in its tail.", "The rest of the states lies in shells that aren't named, such as most elements' outer s, or in no orbital, as between the atoms. Most metals' empty p shells aren't projected on, so their neighbours' counts and shares take in part of that weight.", "The d shell of Y is wide enough to take in part of the neighbours' states, so its weight in the filled states and at the Fermi level can be too high.", "These states are calculated without spin–orbit coupling, which would split Pt 5d."], "caution": "The crystal's structure or ground state is in some doubt; see the notes after the results.", "values": {"filled_shells": {"Y 4d": {"electrons_per_atom": 2.1, "centre_eV": -0.98, "lower_mark_eV": -2.9, "upper_mark_eV": -0.2}, "Pt 5d": {"electrons_per_atom": 9.0, "centre_eV": -3.62, "lower_mark_eV": -4.0, "upper_mark_eV": -2.9}}, "states_at_the_fermi_level_per_eV_per_atom": 0.95, "mean_states_per_eV_per_atom_in_ranges_from_the_fermi_level": {"−1.5 to 0 eV": 1.09, "−0.3 to 0 eV": 1.26, "0 to 0.3 eV": 1.1, "0 to 1.5 eV": 1.08}, "shares_at_the_fermi_level_percent": {"Y 4d": 85, "Pt 5d": 1, "the rest": 14}, "states_at_the_fermi_level_per_eV_per_atom_of_its_element": {"Y 4d": 0.9, "Pt 5d": 0.082}}, "structure": {"cell": {"a": 9.21, "c": 3.731}, "sites": [["Y", "2c", "1/3", "2/3", 0], ["Y", "3f", 0.2405, 0, 0], ["Y", "3g", 0.6087, 0, 0.5], ["Pt", "1b", 0, 0, 0.5]], "relaxed_in": "r²SCAN", "starting_structure": "a calculated one from the Open Quantum Materials Database"}, "ground_state": {"method": "r²SCAN", "program": "our DFT code", "energy_above_hull_meV_per_atom": 37, "magnetic_order": "ferromagnetic", "kind_of_order_is_decided_in_this_method": false}, "notes_on_the_results": {"notes": ["Within 1.5 eV of the Fermi level the density of states, per eV and atom and averaged over about 0.1 eV, is highest (1.55) at −0.55 eV. It stays above half of that from −0.78 to +0.97 eV. Within 1.5 eV of the Fermi level it is lowest (0.75) at +1.10 eV.", "The remaining notes are on the crystal's structure and ground state.", "The magnetic order is undecided, since the lowest states are too close to rank with confidence. DFT often gives a metal weak moments that the real one lacks, so this one's may not be real.", "Spin–orbit coupling takes the ground state's density of states at the Fermi level from 0.95 to 1.16 per eV per atom. So large a change may come from a sharp peak, and is then unreliable."]}, "run_times": {"this_property": ["Our DFT code, r²SCAN single point with density of states (9 atoms, 250 k-points, 1,458-point k-mesh for the density of states, spin-polarised): 72 s on 16 vCPUs (AMD EPYC)."]}}